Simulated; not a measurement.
{"formula": "Sb4S3", "space_group": "R-3m", "property": "Seebeck coefficient against doping and temperature", "of": {"carriers": "holes"}, "method": {"name": "Boltzmann equation at a constant relaxation time, on HSE06's bands with spin–orbit coupling, as our own script fitted them to its levels and r²SCAN's", "program": "The DFT code and BoltzTraP2 26.3.1", "known_error": "In our tests on five undoped semimetals at 300 K, it had the wrong sign in two, and missed the measured coefficients by 8 to 79 μV/K, while it gave another, Fe₂VAl, a false gap of about 1 eV. In later tests with the DFT code on ScAs and WSi₂, whose bands overlap by over 1 eV, it had the right signs, and missed their small coefficients by up to 7 μV/K. Our only test on a doped crystal whose bands overlap by over 0.1 eV in r²SCAN was Cu₃SbSe₄, which is really a semiconductor, and there it missed measured coefficients by up to 370 μV/K. Our checks add no k-points between the lines that a note describes, so a value can occasionally be off by several times what they show, above all where many bands cross near an edge, as in a supercell."}, "notes": ["Each mass is that of one parabolic band with as many holes and the same conductivity or Seebeck coefficient. Those are of the holes alone, and count the undoped crystal's own among them. The Seebeck mass is null where no such band was found.", "While one sign of carrier conducts, the coefficient depends on how the relaxation time changes with energy, and not on its length. The second set of values has scattering in proportion to the density of states, which in doped crystals missed measurements by more, nearly always falling short, and sometimes had the wrong sign. Among undoped semimetals it had the measured sign in CoSi, NbP, NbAs, TaAs and ScAs, but on r²SCAN's bands not in Fe₂VAl.", "Doping only moves the Fermi level in the static crystal's bands, which is crude at 10²¹ per cm³. Phonon drag and polarons are left out, and whether the crystal can be so doped or so heated isn't calculated."], "caution": "Some of these results are doubtful; see the notes after them.", "values": {"net_doping_per_cm3": [1e+18, 1e+19, 1e+20, 1e+21], "seebeck_coefficient_microvolt_per_K": {"300 K": [25, 24, 15, -6], "600 K": [37, 36, 28, -11], "900 K": [35, 35, 31, -8]}, "seebeck_coefficient_with_scattering_by_density_of_states_microvolt_per_K": {"300 K": [11, 11, 14, 10], "600 K": [1, 2, 11, -4], "900 K": [1, 2, 7, -10]}, "seebeck_coefficient_by_axis_microvolt_per_K": {"a": {"300 K": [25, 24, 16, -6], "600 K": [39, 38, 30, -11], "900 K": [38, 38, 33, -9]}, "c": {"300 K": [13, 10, -18, null], "600 K": [-4, -6, -25, null], "900 K": [-41, -41, -48, null]}}, "conductivity_over_relaxation_time_1e18_per_ohm_m_s": {"300 K": [30, 30, 33, 31], "600 K": [28, 28, 30, 31], "900 K": [27, 27, 29, 31]}, "conductivity_over_relaxation_time_by_axis_1e18_per_ohm_m_s": {"a": {"300 K": [43, 44, 47, 46], "600 K": [40, 40, 44, 46], "900 K": [39, 39, 42, 46]}, "c": {"300 K": [3.7, 3.7, 3.7, null], "600 K": [3.0, 3.0, 2.9, null], "900 K": [2.7, 2.7, 2.6, null]}}, "undoped_seebeck_coefficient_microvolt_per_K": {"300 K": 25, "600 K": 37, "900 K": 35}, "undoped_seebeck_coefficient_with_scattering_by_density_of_states_microvolt_per_K": {"300 K": 11, "600 K": 1, "900 K": 1}, "undoped_seebeck_coefficient_by_axis_microvolt_per_K": {"a": {"300 K": 25, "600 K": 39, "900 K": 38}, "c": {"300 K": 13, "600 K": -4, "900 K": -41}}, "undoped_conductivity_over_relaxation_time_1e18_per_ohm_m_s": {"300 K": 30, "600 K": 28, "900 K": 27}, "undoped_conductivity_over_relaxation_time_by_axis_1e18_per_ohm_m_s": {"a": {"300 K": 43, "600 K": 40, "900 K": 39}, "c": {"300 K": 3.7, "600 K": 3.0, "900 K": 2.7}}, "undoped_carriers_of_each_sign_per_cm3": {"300 K": 2.2e+20, "600 K": 2.3e+20, "900 K": 2.4e+20}, "fermi_level_below_the_valence_band_top_eV": {"300 K": [0.11, 0.12, 0.14, 0.49], "600 K": [0.11, 0.11, 0.14, 0.49], "900 K": [0.1, 0.1, 0.14, 0.49]}, "conductivity_mass_in_electron_masses": {"300 K": [0.33, 0.34, 0.38, 0.95], "600 K": [0.39, 0.39, 0.43, 0.98], "900 K": [0.45, 0.46, 0.49, 1.0]}, "seebeck_mass_in_electron_masses": {"300 K": [0.61, 0.6, 0.45, null], "600 K": [0.54, 0.54, 0.46, null], "900 K": [0.48, 0.47, 0.43, null]}, "highest_power_factor_over_relaxation_time_1e10_W_per_m_K2_s": {"300 K": 1.8, "600 K": 3.8, "900 K": 3.3}, "doping_at_that_power_factor_per_cm3": {"300 K": 1e+17, "600 K": 1e+17, "900 K": 1e+17}, "seebeck_coefficient_at_that_power_factor_microvolt_per_K": {"300 K": 25, "600 K": 37, "900 K": 35}, "overlap_of_these_bands_eV": 0.48}, "structure": {"cell": {"a": 4.022, "c": 79.321}, "sites": [["Sb", "6c", 0, 0, 0.0342], ["Sb", "6c", 0, 0, 0.1834], ["Sb", "6c", 0, 0, 0.2554], ["Sb", "6c", 0, 0, 0.4627], ["S", "6c", 0, 0, 0.0954], ["S", "6c", 0, 0, 0.3161], ["S", "6c", 0, 0, 0.3898]], "relaxed_in": "r²SCAN+rVV10", "starting_structure": "a guess, made by putting other elements into another crystal's structure, and relaxing or resizing it with learned potentials"}, "ground_state": {"method": "r²SCAN+rVV10", "program": "dft", "energy_above_hull_meV_per_atom": 77, "magnetic_order": "none"}, "notes_on_the_results": {"notes": ["The bands are r²SCAN's, corrected by a fit to HSE06's own levels at 34 k-points. Near the edges the fit misses a point that is left out of it by about 7 meV, on average.", "The bands have an overlap of 0.48 eV, against an overlap of 0.40 eV in r²SCAN with spin–orbit coupling. A narrow gap or an overlap can change much with the method, and these results with it. HSE06 was made self-consistent on a thin k-mesh, which can widen a narrow gap by about 0.05 eV.", "The sums count the calculated bands' states within 1.2 eV of the band edges, with BoltzTraP2's limit on the Fermi function's argument (fd._FD_XMAX) set to 60. For the second set, our script finds the mean squared velocity at each energy in bins of 0.005 meV, on up to eight randomly shifted k-meshes.", "BoltzTraP2 interpolated the bands from 1,447 k-points that symmetry leaves distinct, and misses further points near the edges by about 1 meV. The crystal's lattice planes lie up to 26.4 Å apart, so each k-point near a band edge was put on a line of 16 across the zone, at right angles to those planes. As a check, the sums were repeated with lines of half as many, and with a Fourier series that is smoother from one line to the next, and on a coarser mesh of the interpolated bands, each time with other random shifts. That changes the given tables of Seebeck coefficients and conductivities by 2% or less, with a coefficient's size taken as at least 86 μV/K and at most 500. Any that it changes by over 5%, or doesn't give, is null, as is an axis's coefficient wherever its conductivity is. So is any mass or power factor that rests on one, or itself changes by over 10%, or whose best doping isn't settled. The values along an axis are null wherever it conducts under 2% as well as the best, since the fit's errors of a few meV can exceed the bands' own dispersion along it.", "If the real crystal has a gap, even HSE06 may leave it too narrow or closed, since the structure was relaxed without one, which can move the bonds that set it.", "The undoped crystal's own electrons and holes change the coefficient by 10 μV/K or more up to 10²⁰ per cm³ at 300 K, up to 10²⁰ at 600 K and up to 10²¹ at 900 K, and the second set's often at heavier doping and lower temperature too. Those values, of which some even have their sign reversed, hang on the overlap, and on giving electrons and holes the same relaxation time.", "The undoped values hang on the overlap, and the coefficient above all on the assumption that electrons and holes have the same relaxation time.", "The values without an axis are for grains of all orientations side by side. It can conduct under 5% as well along c as it does at best, so the coefficient there is of little use, and a few carriers of the other sign can set it.", "The highest power factor is sought among the dopings of 10¹⁷ to 10²¹ per cm³ that give the coefficient the carriers' own sign, and leave the Fermi level within 0.5 eV of the overlap. At 300, 600 and 900 K it is still rising at one of those limits. At 300, 600 and 900 K its coefficient is under 100 μV/K in size, so the carriers' own conduction of heat would leave a poor thermoelectric.", "The remaining notes are on the crystal's structure and ground state.", "Learned potentials relaxed some other structures of this formula and put them higher, and DFT didn't calculate them, so one may still be lower."]}, "run_times": {"this_property": ["r²SCAN single point (14 atoms, 49 k-points): 15 s on 4 vCPUs (Intel Xeon).", "r²SCAN single point (14 atoms, 361 k-points): 10 s on 16 vCPUs (Intel Xeon).", "r²SCAN single point with band energies, 3 runs (14 atoms, 169 k-points): from 10 s (bands at 18 k-points) to 42 s (bands at 268 k-points) on 16 vCPUs (Intel Xeon), summing to 64 s.", "r²SCAN single point with band energies (14 atoms, 169 k-points, bands at 15 k-points): 34 s on 4 vCPUs (Intel Xeon).", "r²SCAN+SOC single point with band energies, 7 runs (14 atoms, 169 k-points): from 17 s (bands at 4 k-points) to 81 s (bands at 78 k-points) on 16 vCPUs (Intel Xeon), summing to 7.2 min.", "Gaussian-process model of a hybrid's correction to the bands, 3 runs: 1 s each on 4 vCPUs (AMD EPYC), summing to 3 s.", "HSE06+SOC single point with band energies, 3 runs (14 atoms, 16 k-points, light settings): from 3.4 min (bands at 12 k-points) to 3.6 min (bands at 9 k-points) on 32 vCPUs (Intel Xeon), summing to 10 min.", "r²SCAN+SOC single point with band energies, 13 runs (14 atoms, 169 k-points): from 53 s to 10 min (both of those: bands at 87 k-points) on 16 vCPUs (Intel Xeon), summing to 34 min.", "BoltzTraP2, band interpolation and Boltzmann transport, 4 runs (14 atoms, 13 bands): from 31 s (731 irreducible k-points) to 2.2 min (1,447 irreducible k-points) on 4 vCPUs (AMD EPYC), summing to 6.5 min.", "Together these used 17 vCPU-hours."]}}